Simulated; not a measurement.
{"formula": "Cs2Rb2HgSb2", "space_group": "R-3m", "property": "relaxed structure and formation energy", "method": {"name": "r²SCAN+rVV10", "program": "our DFT code"}, "notes": ["A learned potential took the relaxation's first steps, and DFT finished it. No distortion of lower symmetry was looked for, except any that an order of spins or orbitals brings, so the crystal may be unstable against one.", "The values with spin–orbit coupling rest on a further run, with no atom moved. All the others leave it out. In our tests on six compounds, our DFT code and VASP differed by 0.01 eV per atom on average in the coupling's effect on the formation energy.", "The hull is built from a list of measured and predicted phases of these elements, in the same method. Most of those were relaxed by a learned potential and then loosely by DFT, which in a few left the potential's cell as it was.", "Our list of phases has no other structure of this formula, so none was compared.", "Without spin–orbit coupling, a narrow gap in r²SCAN+rVV10 of a compound of Sb, Te, Hg or Tl can be too wide as well as too narrow."], "structure": {"cell": {"a": 6.261, "c": 31.573}, "sites": [["Cs", "6c", 0, 0, 0.205], ["Rb", "6c", 0, 0, 0.3782], ["Hg", "3a", 0, 0, 0], ["Sb", "6c", 0, 0, 0.0841]], "relaxed_in": "r²SCAN+rVV10", "before_relaxation": {"source": "a calculated one from the Open Quantum Materials Database", "space_group": "R-3m", "cell": {"a": 6.411, "c": 31.702}, "sites": [["Cs", "6c", 0, 0, 0.2074], ["Rb", "6c", 0, 0, 0.3807], ["Hg", "3a", 0, 0, 0], ["Sb", "6c", 0, 0, 0.085]]}}, "values": {"formation_energy_eV_per_atom": -0.562, "energy_above_hull_meV_per_atom": 5, "cohesive_energy_eV_per_atom": 1.93, "band_gap_eV": 1.02, "gap_is_direct": false, "least_direct_gap_eV": 1.18, "density_g_per_cm3": 4.09, "volume_Å3_per_atom": 51.04, "magnetic_order": "none", "formation_energy_with_spin_orbit_eV_per_atom": -0.575, "band_gap_with_spin_orbit_eV": 1.0, "least_direct_gap_with_spin_orbit_eV": 1.02, "dimensions_of_bonding": 3, "is_polar": false, "nearest_neighbours_Å": {"Hg–Sb": 2.65, "Cs–Sb": 3.82, "Rb–Sb": 3.82}, "neighbours": {"Cs": "4 Sb (1 at 3.82 and 3 at 3.88 Å), 3 Cs at 4.35 Å and 3 Rb at 4.47 Å", "Rb": "3 Sb at 3.82 Å, 3 Hg at 3.88 Å, 3 Cs at 4.47 Å and 3 Rb at 4.59 Å", "Hg": "2 Sb at 2.65 Å (180° apart) and 6 Rb at 3.88 Å", "Sb": "1 Hg at 2.65 Å, 4 Cs (1 at 3.82 and 3 at 3.88 Å) and 3 Rb at 3.82 Å"}, "lowest_mixture_of_other_formulas": [{"formula": "Cs4HgSb2", "space_group": "R-3m", "share_of_atoms": 0.5, "formation_energy_eV_per_atom": -0.593, "structure_is_from": "OQMD"}, {"formula": "Rb4HgSb2", "space_group": "R-3m", "share_of_atoms": 0.5, "formation_energy_eV_per_atom": -0.542, "structure_is_from": "OQMD"}], "energy_above_that_mixture_meV_per_atom": 5}, "notes_on_the_results": {"notes": ["The formation energy is relative to bcc Cs, bcc Rb, solid Hg and rhombohedral Sb.", "No moments survive from a start with parallel spins.", "The band gap is indirect, from the zone-boundary point k = (0.5, 0, 0.5) to Γ. The least direct gap lies at Γ. Here k is in the reciprocal axes of the conventional cell."], "on_the_method": {"known_error": "On compounds with a large volume per atom in our tests, it missed measured formation enthalpies by 0.06 eV per atom and volumes by 1.7% on average. Its competing phases and elements may have used any of our builds. Put on one zero, their energies agreed within 0.13 meV per atom in nine of ten, but about one magnetic run in fifty ended in another state."}}, "run_times": {"relaxation_and_ground_state": ["The learned potential PET-MAD, first guess at the structure, which DFT may not use (7 atoms): 12 s on 4 vCPUs (AMD EPYC).", "Our DFT code, r²SCAN+rVV10 single point, 2 runs (7 atoms): 5 s (25 k-points) and 12 s (32 k-points, spin-polarised) on 4 vCPUs (AMD EPYC).", "Our DFT code, r²SCAN+rVV10 relaxation (7 atoms, 50 k-points, 6 steps): 12 s on 4 vCPUs (AMD EPYC).", "Our DFT code, r²SCAN+rVV10 relaxation (7 atoms, 108 k-points, 2 steps): 7 s on 16 vCPUs (AMD EPYC).", "Our DFT code, r²SCAN+rVV10 single point with band energies, 2 runs (7 atoms, 32 k-points): 8 s (bands at 19 k-points) and 16 s (bands at 40 k-points) on 4 vCPUs (AMD EPYC).", "Our DFT code, r²SCAN+rVV10+SOC single point with band energies (7 atoms, 25 k-points, bands at 8 k-points): 7 s on 16 vCPUs (AMD EPYC).", "Together these used 8.1 vCPU-minutes."]}}